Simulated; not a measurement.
{"formula": "Tl4SrU3O12", "space_group": "Im-3m", "property": "band gap", "method": {"name": "HSE06, without phonons or spin–orbit coupling, but for the values that name the coupling", "program": "dft", "known_error": "In our three tests on gaps that end in an empty f level, HSE06 without spin–orbit coupling lay 0 to 1.1 eV above the measured optical gap."}, "notes": ["Whether the gap is direct is left open, since the calculated cell is nearly 4 copies of a smaller one, whose bands it folds together.", "The change that spin–orbit coupling makes to the gap is from HSE06 made self-consistent with it."], "structure": {"cell": {"a": 8.762}, "sites": [["Tl", "8c", 0.25, 0.25, 0.25], ["Sr", "2a", 0, 0, 0], ["U", "6b", 0, 0.5, 0.5], ["O", "12d", 0.25, 0, 0.5], ["O", "12e", 0.2801, 0, 0]], "relaxed_in": "r²SCAN", "starting_structure": "a calculated one from the Alexandria database"}, "values": {"band_gap_eV": 3.26, "gap_type": null, "least_direct_gap_eV": null, "band_gap_with_spin_orbit_eV": 2.85}, "ground_state": {"method": "r²SCAN", "program": "dft", "energy_above_hull_meV_per_atom": 7, "band_gap_eV": 1.96, "band_gap_with_spin_orbit_eV": 1.59, "magnetic_order": "none"}, "run_times": {"this_property": ["HSE06 single point with band energies, 2 runs (20 atoms, 3×3×3 k-mesh): 64 s (bands at 3 k-points) and 70 s (bands at 1 k-point) on 16 vCPUs (Intel Xeon).", "HSE06+SOC single point with band energies (20 atoms, 3×3×3 k-mesh, bands at 1 k-point): 4.3 min on 32 vCPUs (Intel Xeon).", "Together these used 2.9 vCPU-hours."]}}